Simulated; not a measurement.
{"material": "amorphous SiO₂/largely crystalline HfO₂ with an oxide layer of 75% Tc and 25% Be", "family": "dipole layers between amorphous silica and largely crystalline hafnia", "design": {"dopant": "Be", "codopant": "Tc", "share": 75}, "added_cations_1e14_per_cm2": {"Be": 1.81, "Tc": 5.44}, "method": "Learned potentials made this structure. NEP89 quenched the two films, and PET-MAD relaxed them, and then, with every mass set to 25 u, melted the middle of the stack at 5000 K, held it at 3200 K for 4.5 ps, cooled it to 1400 K in 9 ps and then to 100 K, and relaxed it. r²SCAN at 500 eV (PAW, Γ point, dipole correction) then relaxed it for up to 12 steps, towards 0.12 eV/Å. Atoms tagged 0 stayed where the potentials put them, and those tagged 2 moved as one body. The undoped stacks' and crystalline oxides' values were calculated beforehand in the DFT code, with the same PAW files. A threshold shift is the vacuum step of a blank, which is the same stack with a layer of HfO₂, less this stack's. In trials with Tc alone, no chain of bonds joined the silica to the hafnia in 8 of 11 cells. The shift of such a cell is that of two separate faces with the oxide between them, and not of a bonded gate stack.", "check_against_measurements": "This method missed its check: for six elements, differences between mean shifts were 0.32 V off, where 0.25 was allowed and predicting no change gives 0.44. That supports a large change's direction, and not its size. The other quantities are unchecked. No measured shift was compared for Be. No measured shift was compared for Tc.", "limits": "There is no silicon channel, gate metal or fixed charge, and the layer was put at the interface by hand. The potentials have no explicit long-range electrostatics. PET-MAD's energies favour large dipoles more than r²SCAN's do, so it probably exaggerates differences between layers. The slab's free faces can set its gap. The melt's height is fixed by an assumed volume for each oxide, which the added thickness mostly repeats.", "note": "This is one small glass. Its step scatters from glass to glass by 0.6 to 1.2 V, depending on the layer, so only the mean of many is a prediction. A state's shares are as the DFT code divides it among the atoms, and another division would give other shares.", "zero_of_the_shifts": "The blank only adds HfO₂ to HfO₂, which should shift nothing, yet its vacuum step lies 0.26 ± 0.05 V from that of the stack with no layer, for an unknown cause. So the zero of these shifts is unsure by about that much, and those from the blank were mostly more negative than the measured ones.", "r2SCAN": {"vacuum_step_hafnia_less_silica_eV": 0.247, "slab_gap_eV": 0.999, "highest_filled_state_shares": {"O": 0.95, "Si": 0.0, "Hf": 0.05, "Tc": 0.0, "Be": 0.0}, "lowest_empty_state_shares": {"O": 0.48, "Si": 0.01, "Hf": 0.0, "Tc": 0.5, "Be": 0.0}, "threshold_shift_V": -1.67, "largest_force_left_eV_per_angstrom": 0.726, "dopants": {"Be": {"effective_coordination_number": 2.93, "oxygen_bond_angstrom": 1.561, "share_of_its_oxygens_on_Si": 0.0, "share_of_its_oxygens_on_Hf": 0.86}, "Tc": {"effective_coordination_number": 3.86, "oxygen_bond_angstrom": 1.715, "share_of_its_oxygens_on_Si": 0.12, "share_of_its_oxygens_on_Hf": 0.33}}, "Si_O_Si_bridges": 45, "oxygens_on_one_Si": 6, "O_O_bonds": 0}, "structure_from_the_learned_potentials": {"cell_angstrom": [10.5, 10.5, 31.0], "elements": "O O Si O O O O O O Si Si O Si Si Si O O O Si O O O Si O O O Si Si O O Si O O O Si O Si O O Si O O O O O Si O Si O Si Si O O Si Si Si O O O O O Si O O O O Si Si O O O O Hf Hf O Hf O O Hf O Hf O O Hf Hf O Hf O Hf O O O O O O Hf O O O O O Hf O Hf O O Hf Hf O O Hf O O O O O O O O O Hf O O O O Hf O O Hf Hf Hf O O Hf O Hf Hf O O O O O Hf O O O O O O O O O O O O O O O O O O Tc Tc Be O Tc Tc O O Be Tc Tc O O O", "tags": "1000010001111101010001000001111010010001110111011001110010010001001010101112121211112221212222111111221111212121222121221211221211112222222211221111111111111111111111111111111", "positions_angstrom": [[5.417, 3.886, 10.009], [2.27, 1.735, 8.291], [4.449, 5.534, 6.093], [8.019, 7.15, 5.101], [8.524, 3.012, 6.325], [1.18, 4.344, 10.091], [5.318, 6.712, 5.353], [0.569, 9.319, 8.541], [6.514, 10.289, 7.591], [2.921, 0.823, 9.5], [2.023, 7.83, 11.831], [5.646, 8.22, 9.522], [8.61, 1.693, 11.41], [0.621, 0.141, 11.674], [6.81, 8.898, 8.409], [8.566, 2.685, 12.708], [5.598, 1.404, 5.728], [8.305, 9.072, 9.052], [6.651, 0.181, 5.993], [6.735, 7.722, 7.299], [9.37, 0.597, 7.744], [7.383, 9.505, 14.685], [8.494, 4.187, 7.438], [1.124, 5.967, 8.216], [9.398, 8.479, 6.792], [2.342, 7.92, 7.07], [1.857, 1.486, 6.703], [10.126, 3.808, 10.002], [4.266, 1.462, 10.29], [9.616, 4.826, 13.816], [8.662, 4.322, 12.59], [7.057, 4.287, 8.138], [5.229, 3.352, 12.263], [2.818, 5.676, 5.999], [5.484, 4.293, 8.483], [1.515, 1.217, 15.824], [4.62, 2.615, 6.226], [8.17, 0.663, 5.556], [8.886, 5.684, 7.022], [4.558, 7.244, 10.369], [1.035, 9.111, 12.0], [5.368, 6.185, 11.328], [1.88, 10.378, 6.471], [3.534, 8.196, 11.254], [9.816, 2.304, 10.498], [1.8, 5.83, 9.694], [4.791, 5.529, 7.689], [9.847, 5.032, 15.398], [1.773, 2.371, 18.268], [1.972, 9.331, 7.705], [1.638, 6.504, 6.75], [7.21, 5.002, 12.748], [1.044, 0.96, 13.062], [5.602, 4.987, 12.464], [9.27, 1.555, 6.421], [6.573, 7.714, 5.679], [1.222, 6.879, 10.782], [0.367, 1.914, 6.144], [4.869, 4.063, 5.494], [9.271, 4.7, 11.106], [4.868, 2.918, 7.827], [9.285, 6.987, 6.139], [3.149, 9.836, 8.697], [7.0, 1.737, 10.875], [9.59, 3.572, 8.466], [6.321, 9.27, 5.206], [5.472, 2.491, 10.865], [9.541, 9.507, 8.048], [1.691, 0.67, 10.575], [3.066, 2.214, 5.906], [3.407, 6.203, 9.67], [0.346, 6.641, 5.748], [4.817, 4.72, 21.726], [6.679, 7.196, 20.714], [3.101, 0.652, 22.185], [3.147, 0.71, 24.362], [4.999, 8.371, 14.838], [8.397, 9.802, 23.883], [4.976, 9.872, 21.736], [6.646, 7.397, 25.896], [3.884, 9.459, 18.828], [1.105, 2.391, 20.969], [10.468, 5.749, 22.163], [4.032, 6.361, 17.988], [10.147, 5.958, 24.373], [3.143, 4.584, 25.847], [8.4, 3.293, 25.47], [6.739, 9.626, 17.252], [4.898, 8.545, 25.467], [4.578, 0.512, 20.034], [1.398, 7.074, 24.081], [4.896, 1.829, 24.076], [4.898, 7.076, 24.078], [3.145, 9.834, 25.83], [5.574, 5.223, 17.396], [8.241, 9.72, 21.698], [6.285, 2.202, 17.141], [1.784, 5.222, 20.112], [10.091, 0.086, 22.121], [7.407, 7.381, 18.695], [10.146, 7.396, 25.896], [3.147, 5.957, 24.373], [3.11, 5.764, 22.302], [1.363, 4.198, 21.731], [0.474, 3.979, 16.012], [2.115, 10.358, 19.792], [6.646, 5.96, 24.37], [2.91, 1.79, 20.335], [10.151, 2.144, 25.89], [6.681, 0.514, 22.208], [8.397, 8.548, 25.468], [6.492, 8.539, 22.14], [8.402, 4.552, 23.89], [1.401, 1.828, 24.071], [1.393, 9.8, 23.883], [6.234, 3.163, 21.302], [6.649, 9.84, 25.839], [3.381, 3.32, 21.562], [4.902, 9.801, 23.884], [10.152, 4.586, 25.847], [1.45, 9.89, 21.693], [3.147, 2.14, 25.896], [6.486, 5.803, 22.169], [0.698, 8.047, 21.15], [4.893, 4.55, 23.891], [4.896, 3.293, 25.471], [9.067, 3.376, 21.587], [6.648, 4.587, 25.841], [2.379, 7.007, 20.847], [7.385, 5.675, 17.68], [3.648, 6.857, 14.594], [4.785, 5.926, 20.073], [8.396, 7.077, 24.079], [10.149, 0.709, 24.363], [6.647, 2.146, 25.892], [1.397, 8.544, 25.468], [6.647, 0.711, 24.364], [3.15, 7.394, 25.899], [10.146, 9.838, 25.838], [8.398, 1.828, 24.076], [8.624, 7.636, 21.258], [7.252, 7.148, 16.019], [1.4, 3.293, 25.469], [1.397, 4.549, 23.888], [5.232, 8.614, 20.031], [0.07, 6.716, 18.34], [4.073, 0.464, 17.314], [9.781, 1.605, 17.296], [3.02, 6.125, 16.27], [3.91, 2.977, 16.076], [4.771, 5.506, 13.755], [9.457, 0.263, 11.627], [7.992, 2.023, 19.51], [7.656, 4.866, 19.564], [4.735, 8.069, 17.401], [10.389, 6.603, 15.586], [1.461, 8.667, 17.01], [10.054, 3.846, 18.699], [2.233, 7.097, 13.256], [4.191, 2.923, 18.875], [7.978, 9.755, 19.773], [0.044, 7.755, 17.025], [7.784, 3.336, 20.514], [7.788, 8.953, 18.521], [2.824, 7.68, 19.039], [0.309, 2.898, 17.539], [4.62, 2.155, 17.353], [9.214, 8.788, 17.353], [3.198, 8.626, 21.79], [9.995, 7.042, 21.477], [1.286, 0.049, 14.634], [6.478, 8.673, 15.82], [2.64, 9.53, 14.604], [10.408, 9.634, 14.964], [8.566, 4.823, 16.326]]}, "structure_after_r2SCAN": {"cell_angstrom": [10.5, 10.5, 31.0], "elements": "O O Si O O O O O O Si Si O Si Si Si O O O Si O O O Si O O O Si Si O O Si O O O Si O Si O O Si O O O O O Si O Si O Si Si O O Si Si Si O O O O O Si O O O O Si Si O O O O Hf Hf O Hf O O Hf O Hf O O Hf Hf O Hf O Hf O O O O O O Hf O O O O O Hf O Hf O O Hf Hf O O Hf O O O O O O O O O Hf O O O O Hf O O Hf Hf Hf O O Hf O Hf Hf O O O O O Hf O O O O O O O O O O O O O O O O O O Tc Tc Be O Tc Tc O O Be Tc Tc O O O", "tags": "1000010001111101010001000001111010010001110111011001110010010001001010101112121211112221212222111111221111212121222121221211221211112222222211221111111111111111111111111111111", "positions_angstrom": [[5.389, 3.903, 10.004], [2.27, 1.735, 8.291], [4.449, 5.534, 6.093], [8.019, 7.15, 5.101], [8.524, 3.012, 6.325], [1.151, 4.394, 10.115], [5.318, 6.712, 5.353], [0.569, 9.319, 8.541], [6.514, 10.289, 7.591], [2.918, 0.816, 9.49], [2.024, 7.896, 11.906], [5.642, 8.241, 9.523], [8.572, 1.716, 11.363], [0.547, 0.17, 11.57], [6.81, 8.898, 8.409], [8.513, 2.73, 12.64], [5.598, 1.404, 5.728], [8.306, 9.068, 9.042], [6.651, 0.181, 5.993], [6.735, 7.722, 7.299], [9.37, 0.597, 7.744], [6.956, 9.888, 14.618], [8.494, 4.187, 7.438], [1.124, 5.967, 8.216], [9.398, 8.479, 6.792], [2.342, 7.92, 7.07], [1.857, 1.486, 6.703], [10.116, 3.827, 9.989], [4.238, 1.47, 10.29], [9.621, 4.946, 13.572], [8.581, 4.367, 12.475], [7.057, 4.287, 8.138], [5.172, 3.355, 12.253], [2.818, 5.676, 5.999], [5.484, 4.293, 8.483], [1.493, 1.733, 15.476], [4.62, 2.615, 6.226], [8.17, 0.663, 5.556], [8.886, 5.684, 7.022], [4.521, 7.287, 10.384], [1.02, 9.192, 12.034], [5.294, 6.2, 11.327], [1.88, 10.378, 6.471], [3.499, 8.256, 11.239], [9.828, 2.32, 10.498], [1.778, 5.882, 9.725], [4.791, 5.529, 7.689], [9.78, 5.145, 15.16], [1.946, 2.492, 17.852], [1.972, 9.331, 7.705], [1.638, 6.504, 6.75], [7.135, 5.025, 12.692], [0.912, 1.203, 12.828], [5.518, 5.004, 12.472], [9.27, 1.555, 6.421], [6.573, 7.714, 5.679], [1.234, 6.911, 10.854], [0.367, 1.914, 6.144], [4.869, 4.063, 5.494], [9.148, 4.717, 10.972], [4.868, 2.918, 7.827], [9.285, 6.987, 6.139], [3.149, 9.836, 8.697], [6.968, 1.766, 10.82], [9.59, 3.572, 8.466], [6.321, 9.27, 5.206], [5.438, 2.509, 10.863], [9.541, 9.507, 8.048], [1.648, 0.641, 10.488], [3.066, 2.214, 5.906], [3.377, 6.261, 9.648], [0.346, 6.641, 5.748], [5.05, 4.766, 21.216], [6.815, 7.246, 20.221], [3.324, 0.748, 21.617], [3.318, 0.793, 23.805], [4.862, 8.4, 14.261], [8.567, 9.884, 23.326], [5.134, 9.917, 21.194], [6.816, 7.479, 25.339], [4.051, 9.426, 18.273], [1.365, 2.45, 20.437], [10.97, 5.965, 21.27], [3.711, 6.039, 17.89], [10.317, 6.04, 23.816], [3.313, 4.666, 25.29], [8.571, 3.376, 24.912], [6.228, 9.475, 17.119], [5.069, 8.627, 24.91], [4.782, 0.516, 19.434], [1.569, 7.156, 23.524], [5.066, 1.911, 23.519], [5.068, 7.158, 23.521], [3.315, 9.916, 25.273], [5.308, 5.271, 16.831], [8.387, 9.789, 21.175], [6.391, 2.087, 16.441], [2.377, 5.282, 19.393], [10.209, 0.271, 21.589], [7.396, 7.415, 18.195], [10.316, 7.478, 25.339], [3.318, 6.039, 23.816], [3.302, 5.816, 21.734], [1.724, 4.244, 21.125], [0.383, 4.088, 15.756], [2.323, 10.452, 19.225], [6.817, 6.043, 23.813], [3.199, 1.824, 19.721], [10.321, 2.226, 25.333], [6.829, 0.578, 21.648], [8.568, 8.63, 24.911], [6.642, 8.598, 21.645], [8.572, 4.635, 23.333], [1.572, 1.91, 23.514], [1.563, 9.882, 23.326], [6.36, 3.191, 20.684], [6.82, 9.922, 25.282], [3.625, 3.36, 20.987], [5.073, 9.883, 23.327], [10.322, 4.668, 25.29], [1.569, 10.133, 21.142], [3.318, 2.223, 25.339], [6.704, 5.831, 21.662], [0.709, 8.371, 20.592], [5.063, 4.632, 23.334], [5.067, 3.375, 24.914], [9.184, 3.443, 20.98], [6.818, 4.669, 25.284], [2.318, 7.173, 20.53], [7.105, 5.762, 17.167], [3.582, 6.774, 14.774], [5.168, 5.876, 19.529], [8.566, 7.159, 23.522], [10.319, 0.791, 23.806], [6.817, 2.229, 25.335], [1.568, 8.626, 24.91], [6.817, 0.793, 23.807], [3.32, 7.476, 25.342], [10.317, 9.92, 25.281], [8.569, 1.91, 23.519], [8.749, 7.673, 20.711], [7.058, 7.29, 15.545], [1.57, 3.375, 24.912], [1.568, 4.631, 23.331], [5.284, 8.57, 19.561], [0.057, 6.926, 18.163], [4.056, 0.523, 16.743], [9.884, 1.658, 17.081], [2.643, 5.856, 16.215], [4.046, 2.954, 15.395], [4.686, 5.495, 13.754], [9.375, 0.255, 11.527], [8.114, 2.023, 18.914], [7.739, 4.846, 18.917], [4.367, 7.843, 16.608], [10.294, 6.716, 15.379], [1.44, 8.746, 16.694], [10.258, 3.913, 18.468], [2.256, 7.246, 13.358], [4.391, 2.956, 18.227], [7.946, 9.783, 19.284], [-0.001, 7.882, 16.788], [7.913, 3.353, 19.896], [7.607, 9.01, 18.062], [2.924, 7.738, 18.697], [0.408, 2.966, 17.241], [4.734, 2.151, 16.689], [9.164, 8.923, 16.983], [3.246, 8.714, 21.318], [10.156, 7.216, 20.798], [1.285, 0.432, 14.426], [6.106, 8.732, 15.478], [2.693, 10.025, 14.392], [10.468, 9.985, 14.868], [8.437, 4.917, 15.978]]}, "run_times": ["melt and quench of 2 cells with the learned potential PET-MAD, 64 runs (175 atoms): 2,237 to 7,540 s each on 4 vCPUs (AMD EPYC, Intel Xeon).", "r²SCAN relaxation, 126 runs (175 atoms): 213 to 1,659 s each on 16 vCPUs (AMD EPYC, Intel Xeon).", "HSE06 single point, 3 runs (175 atoms): 982 to 1,616 s each on 16 vCPUs (AMD EPYC, Intel Xeon)."]}